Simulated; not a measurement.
{"material": "amorphous SiO₂/largely crystalline HfO₂ with an oxide layer of 75% P and 25% Pa", "family": "dipole layers between amorphous silica and largely crystalline hafnia", "design": {"dopant": "P", "codopant": "Pa", "share": 25}, "added_cations_1e14_per_cm2": {"P": 5.44, "Pa": 1.81}, "method": "Learned potentials made this structure. NEP89 quenched the two films, and PET-MAD relaxed them, and then, with every mass set to 25 u, melted the middle of the stack at 5000 K, held it at 3200 K for 4.5 ps, cooled it to 1400 K in 9 ps and then to 100 K, and relaxed it. r²SCAN at 500 eV (PAW, Γ point, dipole correction) then relaxed it for up to 12 steps, towards 0.12 eV/Å. Atoms tagged 0 stayed where the potentials put them, and those tagged 2 moved as one body. The undoped stacks' and crystalline oxides' values were calculated beforehand in the DFT code, with the same PAW files. A threshold shift is the vacuum step of a blank, which is the same stack with a layer of HfO₂, less this stack's. In trials with P alone, no chain of bonds joined the silica to the hafnia in 3 of 16 cells. The shift of such a cell is that of two separate faces with the oxide between them, and not of a bonded gate stack.", "check_against_measurements": "This method missed its check: for six elements, differences between mean shifts were 0.32 V off, where 0.25 was allowed and predicting no change gives 0.44. That supports a large change's direction, and not its size. The other quantities are unchecked. No measured shift was compared for P. No measured shift was compared for Pa.", "limits": "There is no silicon channel, gate metal or fixed charge, and the layer was put at the interface by hand. The potentials have no explicit long-range electrostatics. PET-MAD's energies favour large dipoles more than r²SCAN's do, so it probably exaggerates differences between layers. The slab's free faces can set its gap. The melt's height is fixed by an assumed volume for each oxide, which the added thickness mostly repeats.", "note": "This is one small glass. Its step scatters from glass to glass by 0.6 to 1.2 V, depending on the layer, so only the mean of many is a prediction. A state's shares are as the DFT code divides it among the atoms, and another division would give other shares.", "zero_of_the_shifts": "The blank only adds HfO₂ to HfO₂, which should shift nothing, yet its vacuum step lies 0.26 ± 0.05 V from that of the stack with no layer, for an unknown cause. So the zero of these shifts is unsure by about that much, and those from the blank were mostly more negative than the measured ones.", "threshold_shift_of_all_cells_V": {"mean": -0.594, "standard_error": 0.094, "cells": 126, "mean_from_the_stack_with_no_layer": -0.326}, "r2SCAN": {"vacuum_step_hafnia_less_silica_eV": -1.696, "slab_gap_eV": 2.314, "highest_filled_state_shares": {"O": 0.93, "Si": 0.0, "Hf": 0.07, "P": 0.0, "Pa": 0.0}, "lowest_empty_state_shares": {"O": 0.09, "Si": 0.0, "Hf": 0.0, "P": 0.0, "Pa": 0.91}, "threshold_shift_V": 0.279, "largest_force_left_eV_per_angstrom": 0.108, "dopants": {"P": {"effective_coordination_number": 3.97, "oxygen_bond_angstrom": 1.533, "share_of_its_oxygens_on_Si": 0.08, "share_of_its_oxygens_on_Hf": 0.75}, "Pa": {"effective_coordination_number": 4.23, "oxygen_bond_angstrom": 2.109, "share_of_its_oxygens_on_Si": 0.4, "share_of_its_oxygens_on_Hf": 0.1}}, "Si_O_Si_bridges": 44, "oxygens_on_one_Si": 8, "O_O_bonds": 0}, "structure_from_the_learned_potentials": {"cell_angstrom": [10.5, 10.5, 30.0], "elements": "O O O O O O Si O O O O O Si Si O O Si O O Si O O Si Si O O O Si O Si Si O O O O O Si O O O Si O O Si Si Si O Si Si Si Si Si O O Si Si O O O O O Si O O Si O O O O O O O Hf O Hf Hf O Hf Hf Hf O Hf O O O O O O O Hf Hf O Hf Hf O O O O Hf O O O Hf O O O O Hf O O O O O Hf O O O Hf Hf Hf O Hf O O O Hf Hf O O O O O O O O O O Hf Hf O O O Hf O O O P O O O O O O Pa P O O P O P O P O O O O O O O P O Pa", "tags": "1101110100001111010000111111010101100110101000101111100111111001100000012111212122221221212121112122112121121112211121111222212211221222212111221111111111111111111111111111", "positions_angstrom": [[7.407, 3.255, 14.031], [2.86, 10.062, 13.159], [5.738, 10.232, 6.171], [3.294, 5.487, 13.557], [3.41, 6.36, 18.553], [2.848, 9.966, 10.387], [6.43, 6.566, 7.399], [0.966, 5.659, 11.501], [1.25, 0.537, 7.284], [0.655, 1.933, 5.163], [3.642, 8.702, 6.609], [6.142, 5.999, 8.921], [6.381, 3.507, 12.81], [5.094, 6.787, 9.901], [10.067, 1.261, 8.923], [5.393, 10.019, 12.326], [0.728, 7.141, 7.8], [4.552, 1.34, 10.451], [9.621, 7.134, 5.253], [8.644, 1.46, 8.138], [10.139, 5.967, 7.557], [3.02, 0.403, 5.491], [4.53, 5.941, 12.681], [9.834, 0.679, 12.171], [7.351, 8.218, 12.76], [9.328, 1.999, 11.38], [9.507, 7.299, 11.398], [0.537, 4.81, 12.805], [0.461, 9.756, 5.058], [5.872, 8.481, 12.187], [0.999, 1.764, 8.32], [4.411, 5.859, 11.038], [2.16, 6.698, 7.148], [0.875, 7.303, 9.404], [7.032, 0.985, 11.03], [4.944, 6.432, 6.685], [1.363, 0.512, 5.667], [7.881, 2.513, 9.102], [9.148, 9.786, 11.708], [7.773, 0.113, 7.912], [3.423, 0.722, 9.507], [8.379, 9.39, 5.742], [7.178, 3.591, 11.388], [7.14, 9.61, 6.799], [4.124, 10.233, 6.548], [3.674, 7.267, 7.32], [5.409, 2.207, 12.713], [10.28, 2.947, 6.148], [0.571, 7.143, 10.975], [8.917, 8.379, 12.461], [1.992, 9.811, 11.759], [7.892, 2.32, 10.709], [9.457, 4.457, 12.92], [0.056, 8.493, 7.204], [9.87, 8.713, 5.752], [5.555, 0.982, 11.663], [0.9, 0.483, 11.804], [1.414, 8.299, 11.773], [5.739, 4.941, 13.082], [9.66, 8.16, 13.913], [9.499, 0.779, 13.727], [9.252, 5.818, 6.201], [8.962, 2.128, 6.686], [5.833, 8.036, 10.624], [8.806, 3.978, 14.327], [9.746, 4.379, 5.557], [3.961, 7.389, 8.915], [6.796, 8.162, 7.462], [7.65, 5.815, 6.606], [4.055, 0.388, 8.042], [0.745, 3.134, 7.464], [2.235, 1.83, 9.332], [5.256, 6.826, 23.412], [8.415, 6.654, 21.129], [7.041, 0.614, 20.761], [0.591, 3.525, 20.952], [5.255, 2.942, 24.885], [6.84, 7.954, 20.827], [3.505, 4.238, 24.515], [3.741, 0.239, 17.736], [1.756, 2.943, 24.887], [7.007, 9.489, 24.512], [0.006, 0.459, 23.127], [7.005, 2.988, 22.93], [8.265, 9.409, 20.87], [5.258, 8.194, 24.883], [5.255, 0.134, 24.937], [3.643, 10.215, 15.608], [3.504, 2.987, 22.93], [3.488, 5.826, 20.515], [3.506, 9.488, 24.512], [8.973, 1.272, 21.292], [7.003, 4.238, 24.515], [9.976, 1.081, 15.597], [4.7, 1.905, 18.58], [9.552, 4.135, 19.965], [3.506, 0.46, 23.123], [5.629, 9.605, 20.955], [8.754, 6.824, 23.413], [0.009, 8.239, 22.926], [1.619, 9.773, 21.442], [1.593, 2.98, 19.173], [0.006, 9.486, 24.514], [1.753, 1.911, 21.375], [3.507, 5.711, 23.126], [1.978, 9.646, 17.754], [5.351, 1.681, 21.292], [1.755, 6.824, 23.411], [4.001, 2.702, 14.929], [10.296, 9.597, 16.534], [7.355, 0.779, 18.795], [8.756, 8.193, 24.884], [8.755, 0.135, 24.942], [5.464, 3.709, 18.022], [4.458, 8.952, 18.656], [6.898, 7.381, 18.9], [0.006, 2.986, 22.933], [10.239, 10.044, 21.105], [8.304, 5.485, 19.455], [3.616, 2.226, 20.405], [3.194, 0.381, 19.738], [5.257, 1.575, 23.412], [3.507, 8.238, 22.928], [1.755, 5.384, 24.938], [5.255, 5.384, 24.939], [5.88, 8.28, 17.452], [1.756, 1.574, 23.414], [8.757, 2.944, 24.888], [1.42, 3.502, 13.075], [4.173, 4.064, 19.733], [8.752, 5.384, 24.941], [7.004, 5.71, 23.125], [2.452, 7.485, 20.672], [7.009, 8.239, 22.927], [1.755, 8.193, 24.882], [7.008, 0.462, 23.125], [1.756, 0.134, 24.94], [3.417, 9.174, 20.835], [0.005, 4.238, 24.517], [1.849, 4.935, 21.238], [5.162, 6.798, 21.267], [7.393, 7.386, 16.204], [8.758, 1.576, 23.416], [0.003, 5.711, 23.127], [4.883, 7.502, 13.013], [0.729, 5.725, 14.2], [1.327, 2.642, 17.678], [4.014, 4.699, 16.843], [8.517, 5.462, 15.093], [8.175, 0.532, 16.397], [5.898, 10.368, 17.015], [6.775, 4.348, 19.329], [9.71, 3.043, 15.235], [2.596, 3.888, 14.889], [2.454, 10.088, 14.68], [1.806, 8.689, 14.875], [10.375, 9.756, 19.121], [0.541, 9.206, 17.849], [2.251, 6.312, 16.254], [3.524, 6.161, 17.058], [8.842, 5.809, 17.494], [7.034, 0.936, 17.285], [2.54, 1.836, 17.191], [0.082, 1.78, 17.51], [1.434, 0.701, 14.912], [6.61, 2.349, 16.968], [1.256, 3.905, 16.838], [4.582, 7.131, 16.499], [6.578, 5.028, 16.69], [7.755, 5.907, 16.391], [0.429, 7.671, 17.768], [0.287, 7.339, 15.486]]}, "structure_after_r2SCAN": {"cell_angstrom": [10.5, 10.5, 30.0], "elements": "O O O O O O Si O O O O O Si Si O O Si O O Si O O Si Si O O O Si O Si Si O O O O O Si O O O Si O O Si Si Si O Si Si Si Si Si O O Si Si O O O O O Si O O Si O O O O O O O Hf O Hf Hf O Hf Hf Hf O Hf O O O O O O O Hf Hf O Hf Hf O O O O Hf O O O Hf O O O O Hf O O O O O Hf O O O Hf Hf Hf O Hf O O O Hf Hf O O O O O O O O O O Hf Hf O O O Hf O O O P O O O O O O Pa P O O P O P O P O O O O O O O P O Pa", "tags": "1101110100001111010000111111010101100110101000101111100111111001100000012111212122221221212121112122112121121112211121111222212211221222212111221111111111111111111111111111", "positions_angstrom": [[7.456, 3.416, 13.932], [2.944, 10.242, 13.157], [5.738, 10.232, 6.171], [3.381, 5.742, 13.628], [3.292, 6.898, 18.637], [2.952, 10.075, 10.413], [6.43, 6.566, 7.399], [1.099, 5.82, 11.577], [1.25, 0.537, 7.284], [0.655, 1.933, 5.163], [3.642, 8.702, 6.609], [6.142, 5.999, 8.921], [6.397, 3.657, 12.743], [5.125, 6.844, 9.89], [10.069, 1.246, 8.919], [5.441, 10.152, 12.228], [0.728, 7.141, 7.8], [4.641, 1.478, 10.361], [9.621, 7.134, 5.253], [8.644, 1.46, 8.138], [10.139, 5.967, 7.557], [3.02, 0.403, 5.491], [4.594, 6.132, 12.682], [9.928, 0.892, 12.119], [7.435, 8.409, 12.693], [9.418, 2.192, 11.296], [9.607, 7.46, 11.45], [0.656, 5.03, 12.918], [0.461, 9.756, 5.058], [5.955, 8.626, 12.11], [0.999, 1.764, 8.32], [4.408, 5.99, 11.061], [2.16, 6.698, 7.148], [0.889, 7.344, 9.405], [7.122, 1.137, 11.059], [4.944, 6.432, 6.685], [1.363, 0.512, 5.667], [7.902, 2.568, 9.056], [9.249, 9.983, 11.709], [7.773, 0.113, 7.912], [3.478, 0.81, 9.491], [8.379, 9.39, 5.742], [7.207, 3.741, 11.322], [7.14, 9.61, 6.799], [4.124, 10.233, 6.548], [3.674, 7.267, 7.32], [5.418, 2.358, 12.649], [10.28, 2.947, 6.148], [0.658, 7.271, 10.996], [9.01, 8.58, 12.464], [2.071, 9.964, 11.764], [7.953, 2.471, 10.669], [9.591, 4.608, 12.896], [0.056, 8.493, 7.204], [9.87, 8.713, 5.752], [5.612, 1.128, 11.604], [0.998, 0.659, 11.788], [1.493, 8.456, 11.762], [5.795, 5.108, 13.026], [9.74, 8.437, 13.94], [9.596, 1.09, 13.671], [9.252, 5.818, 6.201], [8.962, 2.128, 6.686], [5.89, 8.108, 10.569], [8.792, 4.236, 14.254], [9.746, 4.379, 5.557], [3.961, 7.389, 8.915], [6.796, 8.162, 7.462], [7.65, 5.815, 6.606], [4.055, 0.388, 8.042], [0.745, 3.134, 7.464], [2.252, 1.872, 9.309], [5.515, 7.571, 23.242], [8.64, 7.33, 20.88], [7.272, 1.278, 20.662], [0.682, 3.983, 20.698], [5.514, 3.687, 24.715], [7.088, 8.639, 20.625], [3.764, 4.983, 24.345], [3.854, 0.794, 17.661], [2.015, 3.688, 24.718], [7.266, 10.234, 24.343], [0.265, 1.204, 22.957], [7.264, 3.734, 22.761], [8.503, 10.115, 20.848], [5.517, 8.939, 24.713], [5.514, 0.88, 24.767], [3.741, 10.528, 15.579], [3.763, 3.732, 22.76], [3.654, 6.305, 20.564], [3.765, 10.234, 24.343], [9.269, 2.051, 21.095], [7.262, 4.983, 24.345], [10.061, 1.433, 15.52], [4.74, 2.546, 18.388], [9.976, 4.982, 19.539], [3.765, 1.206, 22.953], [5.864, 10.275, 20.78], [9.013, 7.57, 23.243], [0.268, 8.984, 22.756], [1.872, 10.302, 21.136], [1.804, 3.381, 18.988], [0.265, 10.231, 24.344], [1.935, 2.429, 21.211], [3.766, 6.456, 22.956], [2.063, 10.192, 17.781], [5.596, 2.371, 21.13], [2.014, 7.57, 23.241], [4.478, 3.28, 15.074], [10.395, 9.962, 16.485], [7.509, 1.308, 18.693], [9.015, 8.938, 24.714], [9.014, 0.88, 24.772], [5.708, 4.29, 17.957], [4.56, 9.408, 18.557], [7.146, 8.122, 18.658], [0.266, 3.731, 22.763], [10.507, 10.699, 20.99], [8.614, 6.249, 19.141], [3.805, 2.828, 20.276], [3.535, 0.921, 19.672], [5.516, 2.32, 23.242], [3.766, 8.983, 22.758], [2.014, 6.129, 24.768], [5.514, 6.13, 24.77], [5.956, 8.84, 17.255], [2.015, 2.32, 23.245], [9.016, 3.689, 24.718], [1.561, 3.762, 13.316], [4.544, 4.673, 19.719], [9.011, 6.129, 24.771], [7.263, 6.456, 22.955], [2.522, 7.871, 20.99], [7.268, 8.984, 22.757], [2.014, 8.938, 24.712], [7.267, 1.208, 22.955], [2.016, 0.879, 24.77], [3.66, 9.605, 20.642], [0.264, 4.984, 24.347], [2.108, 5.187, 21.066], [5.336, 7.573, 21.078], [7.241, 7.858, 15.827], [9.017, 2.321, 23.246], [0.262, 6.456, 22.957], [4.988, 7.677, 12.992], [0.736, 6.045, 14.245], [1.41, 3.062, 17.528], [4.05, 5.172, 17.015], [8.385, 5.803, 14.786], [8.243, 0.909, 16.305], [5.949, 10.96, 16.964], [7.142, 5.041, 19.118], [9.635, 3.382, 15.297], [2.862, 4.176, 15.012], [2.536, 10.35, 14.67], [1.87, 8.977, 14.936], [10.414, 10.217, 19.038], [0.648, 9.662, 17.817], [2.291, 6.677, 16.282], [3.522, 6.624, 17.163], [8.934, 6.519, 17.048], [7.164, 1.456, 17.197], [2.631, 2.338, 16.899], [0.212, 2.137, 17.456], [1.532, 0.984, 14.85], [6.845, 2.896, 16.912], [1.248, 4.323, 16.702], [4.592, 7.562, 16.596], [6.611, 5.548, 16.538], [7.72, 6.426, 16.048], [0.594, 8.119, 17.801], [0.347, 7.627, 15.534]]}, "run_times": ["melt and quench of 2 cells with the learned potential PET-MAD, 64 runs (172 atoms): 2,131 to 17,304 s each on 4 vCPUs (AMD EPYC, Intel Xeon).", "r²SCAN relaxation, 128 runs (172 atoms): 285 to 2,963 s each on 16 vCPUs (AMD EPYC, Intel Xeon).", "HSE06 single point, 4 runs (172 atoms): 396 to 627 s each on 16 vCPUs (AMD EPYC)."]}